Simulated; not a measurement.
{"film": "amorphous In–Ga–Zn oxide (In:Ga:Zn = 5:1:6)", "defect": "an oxygen vacancy", "series": "Oxygen vacancies in amorphous In–Ga–Zn oxide (In:Ga:Zn = 5:1:6), from site to site", "method": "Plane-wave PAW DFT in our DFT code, at the one k-point (¼, ¼, ¼) and at the film's own fixed lattice. r²SCAN found the structures, with the middle of a smooth cutoff at 330 eV in the searches and then at 540 eV. HSE06, DD-PBE0 and HISS are single points at those structures, at 510 eV. DD-PBE0 has 1/ε∞ = 0.256 of exact exchange, by the film's calculated ε∞, and HISS is a double range-separated hybrid. An even number of electrons was relaxed without spin, and then tested for a lower magnetic state in r²SCAN, but in the hybrids only at saddles with a narrow gap. \"HSE06, relaxed\" is no single point, but has each structure converged again in HSE06. At each charge DFT relaxed starting structures about the site, and for a full shell that stayed there a learned potential proposed more. The lowest form at the site was taken, which needn't be the lowest in the cell. Where hops were searched, it then settled, step by step, into any lower minimum that it reaches with its electrons kept, either over less than 0.2 eV or, if that minimum is no hop away, by a way no higher than its lowest hop. Values are for the settled form unless they say otherwise. A vacancy lies at that O site of the perfect film which is left over when all O are matched to those by the least movement, so it can move while trapped electrons stay on some of the same metals. An ionised one often settles at another site, and its main level then includes that move. Annealing, which wasn't done, would let an ionised one find lower sites and the glass close up further about it, and so raise its levels. A formation energy has the Fermi level at the conduction edge, counts O from ½O₂ and H from ½H₂ at rest, and has Kumagai and Oba's correction for a charge's images. A level (q/q′) is the Fermi level at which those charges tie. Levels are counted from the same method's conduction edge in the perfect cell, with its atoms at rest, so a negative one is in the gap and a positive one in the band. That edge is at Γ, from a 2×2×2 mesh. Electrons that spread over more than a quarter of the atoms are the band's, and give no value. Atoms' shares and charges, lengths and harmonic wavenumbers are r²SCAN's. A free energy adds the ideal gas and three modes for each atom that comes or goes, and no other change in the film's vibrations or edges. To see whether the glass itself had relaxed, each full shell's form was undone, with any missing O put back in the best of up to 25 holes. A form one hop away wasn't, and may include such a gain. It's the end of one of the lowest few hops, and others may end lower. In, Ga and Zn count as bonded to O within 2.65, 2.35 and 2.5 Å, and to H within 2.45, 2.2 and 2.25. A bond to O is broken or made if it passes that by 0.15 Å on both sides. Coordinates are in Å from the O, the vacant site, the H or the middle of two H.", "film's_making": "The film is modelled by 7 cubic, periodic and stoichiometric cells of 162 atoms, with no surface and no hydrogen of their own. A learned potential cooled each from a melt, at 10 K/ps from 1,900 to 700 K, at no pressure. 1 more of this film's cells was dropped for beginning to crystallise. r²SCAN relaxed the cells to zero pressure, though a cube keeps a shear stress of about 1 GPa, and aged them: it put a vacancy (neutral, and +2) or a proton at each O, or a hydride beside each metal atom, relaxed, undid that and relaxed again, and kept any form that was over 0.04 eV lower with no O–O or metal–metal bond. A wider search can still find lower ones. A sputtered or ALD film isn't made so, and its structure may differ.", "known_errors": "At 34 sites r²SCAN's search was repeated with twice the effort and another seed. Of their 60 forms, 49 kept their energy within 0.05 eV. Seven came out lower, by up to 0.4 eV (about 30% of r²SCAN's gap), and four higher, by up to 0.75. Forms in five compositions were relaxed again in cells eight times as large, in r²SCAN at the lower cutoff and with no new search. Some bare vacancies then gave their electrons to the band, and fell by 0.4 to 1.5 eV (30% of r²SCAN's gap or more), so the small cell can hold forms that a film wouldn't. They were all three neutral ones whose filled level lay within 0.3 eV of the conduction edge, three of 13 from there to 0.7, and seven of nine at +1 within 0.6, but none of 13 deeper forms. With electrons kept at the defect, 39 levels moved by 0.05 eV (root mean square; 4% of that gap), and 81 formation energies by 0.06, but 20 others, in which more than five atoms move over 0.5 Å, by 0.18 (15%). At the same structures, 16 r²SCAN levels differed in VASP by 0.04 eV, and 40 formation energies by 0.07 (root mean squares; 3 and 5% of the gap). From each method's conduction edge, 29 levels lay on average 0.57 eV higher in r²SCAN than in the RPA with G₀W₀'s edge, and 0.40 higher in HSE06 (19 and 14% of G₀W₀'s gap). DD-PBE0's and HISS's differed from the RPA's by 2 and 5% of it (root mean squares), though their gaps are 17% wider. Where the ionised vacancy barely stays at its site, how far it settles depends on the search. ", "lab_check": "We found no measured thermodynamic level or formation energy of this defect in an amorphous film, so those and their trends with composition are unchecked. In crystalline ZnO, each method makes the vacancy deep, with no stable +1 charge, as is observed. Its filled level's depth there was 32% (1.0 eV) less than its absorption peak's energy in HSE06, which misses our bar of 0.8 eV, and 9 to 11% less in DD-PBE0 and HISS. With no bar set, 53 neutral vacancies' filled levels in amorphous InGaZnO₄ were compared with the mean optical depths of states in two sorts of transistor, which were put down to vacancies only by comparison with DFT. On average HSE06's were 17 and 31% too shallow, DD-PBE0's 36 and 13% too deep, and HISS's within 15%. HSE06's gap of amorphous InGaZnO₄ is 21% under measured ones, and DD-PBE0's and HISS's are 8 to 9% over.", "cell": {"atoms": "In30 Ga6 Zn36 O90", "side_Å": 12.76, "film's_density_g/cm³": 6.14}, "site": "cell 2, site 145 (In3), an O that was chosen at random, apart from its cell's others", "that_O_in_the_perfect_film": {"its_metals_(and_how_many_O_each_has)": "In at 2.14 Å (6 O), In at 2.20 Å (5 O), In at 2.21 Å (6 O)", "Bader_charge_e": -1.31, "electron's_potential_energy_over_the_mean_at_O_eV": 0.41, "atoms_within_3.5_Å_xyz": "O 0.00 0.00 0.00; In 0.00 0.69 2.03; In -0.48 1.91 -0.98; In -1.66 -1.03 -1.03; In 1.78 -0.64 -1.88; O -0.09 -1.48 -2.33; O -0.36 2.61 1.01; O -2.05 0.93 -1.90; O 1.28 1.53 -2.25; O -1.44 -2.69 0.38; O 2.07 1.24 1.93; O -0.03 -1.38 2.86; In 0.40 -2.95 1.34; Zn 3.19 -0.21 1.25; O -3.39 -0.67 0.21; O -2.10 0.65 2.71"}, "cell's_gap_eV": {"r²SCAN": 1.1, "HSE06": 2.17, "DD-PBE0": 2.92, "HISS": 3.07, "HSE06, relaxed": 2.24}, "calculated_static_permittivity_in_the_correction": 13.6, "charges": [{"charge": "+2", "starting_structures": "27, of which 3 went to another place or bonding", "film's_change": {"furthest_move": "In by 1.69 Å", "move_over_0.5_Å": "3 In, 1 Zn and 7 O", "bonds_broken": "2 In–O and 4 Zn–O", "bonds_made": "2 In–O and 2 Zn–O"}, "atoms_within_3.5_Å_xyz": "In -0.15 0.80 2.19; In -1.87 -1.07 -1.18; O 1.75 1.02 1.45; O -0.09 -1.30 -2.15; O -0.60 2.61 0.98; O -2.04 0.98 -1.88; O -1.42 -2.55 0.34; O -0.09 -1.30 2.69; In 1.93 -0.68 -2.19; In -2.02 2.47 -0.53; O 1.62 1.41 -2.45; In 0.39 -3.01 1.36; Zn 3.13 -0.34 1.14; O -3.43 -0.61 0.18", "formation_energy_eV": {"r²SCAN": 2.26, "HSE06": 2.27, "DD-PBE0": 2.93, "HISS": 2.99, "HSE06, relaxed": 2.35}, "of_which_the_images'_correction_in_r²SCAN_eV": 0.39}, {"charge": "+1", "starting_structures": "5, of which 5 gave electrons to the conduction band", "no_form": "r²SCAN found none here, and the hybrids weren't tried."}, {"charge": "0", "starting_structures": "34, of which 13 gave electrons to the conduction band", "trapped_electrons": {"of_the_highest_filled_level": "In with 3 O has 26% (and gains 0.87 e), In with 5 O has 8% (and gains 0.21 e)", "closest_of_those_metals": "In–In at 2.93 Å, against 3.88 in the perfect film"}, "film's_change": {"furthest_move": "In by 1.70 Å", "move_over_0.5_Å": "4 In, 1 Zn and 7 O", "bonds_broken": "4 In–O, 1 Ga–O and 2 Zn–O", "bonds_made": "2 In–O and 2 Zn–O"}, "atoms_within_3.5_Å_xyz": "In -0.37 0.37 1.24; In -1.76 -0.89 -1.01; O 1.62 0.94 1.44; O -0.06 -1.32 -2.14; In 1.94 -0.67 -2.13; O -0.12 -1.37 2.63; O -1.45 -2.65 0.34; O -2.12 1.07 -1.91; O 1.54 1.39 -2.47; O -0.65 3.06 0.90; Zn 3.12 -0.26 1.14; In -2.00 2.61 -0.59; In 0.37 -3.06 1.37; O -2.08 0.74 2.67", "trapped_electrons'_Kohn–Sham_level_eV": {"r²SCAN": -0.3, "HSE06": -0.83, "DD-PBE0": -1.52, "HISS": -1.28, "HSE06, relaxed": -0.96}, "formation_energy_eV": {"r²SCAN": 3.01, "HSE06": 2.62, "DD-PBE0": 2.64, "HISS": 2.78, "HSE06, relaxed": 2.61}}], "level_(+2/0)_from_the_conduction_edge_eV": {"r²SCAN": 0.38, "HSE06": 0.17, "DD-PBE0": -0.15, "HISS": -0.11, "HSE06, relaxed": 0.13}, "stable_charge_at_the_conduction_edge,_before_any_hop": {"r²SCAN": "+2", "HSE06": "+2", "DD-PBE0": "0", "HISS": "0", "HSE06, relaxed": "+2"}, "those_methods_agree_on_it": false, "notes": ["At charge +2, the film doesn't go back once the defect is undone, but in r²SCAN stays 0.06 eV over where it began.", "At charge 0, the film doesn't go back once the defect is undone, but in r²SCAN stays 0.06 eV over where it began."], "note_on_the_runs": "A run of rough relaxations has up to four, with the time of all and the steps of the longest.", "run_times": ["rough r²SCAN relaxations of a search, in our DFT code, 34 runs (161 to 162 atoms): 50 to 648 s each on 8 vCPUs (AMD EPYC).", "relaxations with a learned potential, and not DFT, 2 runs (161 atoms): 6 to 7 s each on one shared H100.", "r²SCAN relaxation and single point, in our DFT code, 5 runs (161 to 162 atoms): 164 to 272 s each on 8 vCPUs (AMD EPYC).", "single points in HSE06, DD-PBE0, HISS, with the search for lower states, in our DFT code, 3 runs (161 to 162 atoms): 43 to 48 s each on one H200.", "HSE06 relaxation and single point, in our DFT code, 3 runs (161 to 162 atoms): 20 to 25 s each on one H200.", "rough r²SCAN relaxations of a search, in our DFT code, 2 runs (161 atoms): 381 to 586 s each on 4 vCPUs (Intel Xeon).", "the molecule O₂ in each method, in our DFT code (2 atoms): 66 s on one H200.", "r²SCAN force constants by finite differences, in our DFT code (162 atoms): 291 s on 8 vCPUs (AMD EPYC).", "single points in r²SCAN, HSE06, DD-PBE0, HISS, with the search for lower states, in our DFT code (162 atoms): 124 s on one H200.", "single points in HSE06, with the search for lower states, in our DFT code (162 atoms): 35 s on one H200."]}